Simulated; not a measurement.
{"series": "the O 1s line of O that is bonded to one Ga and one Si at an interface, from that of the β-Ga₂O₃ there, by the stack", "what_changes": "the stack, and the atom's own place and strain", "about": "These values are gathered from the members' own records, and the series may have further members that aren't given here. A pair of members is compared in the methods that have both. The methods disagree on it if two put it in opposite orders, each by more than any stated margin, and it's otherwise too close to tell if one is within that margin. Signs are counted likewise. A percentage is null where the mean size is within the margin. Agreement between methods doesn't show that they're right.", "quantities": [{"quantity": "its shift, in eV", "methods_and_checks": ["XPS binding energies by ΔSCF in VASP 6.6.1, with plane waves to 420 eV and PAW potentials, in the screened hybrid HSE06, the meta-GGA r²SCAN and the GGA PBEsol, each self-consistent. A binding energy is the total energy with one core electron taken from one atom, less the ground state's, with the atoms held. The valence electrons relax about the hole. The hole is spherical and has no spin, and the other core electrons are frozen, so there are no multiplets, spin–orbit splittings, satellites or widths. The structures were relaxed beforehand in our DFT code's HSE06. The runs have the one k-point (¼, ¼, ¼). The electron leaves the cell, and the hole's periodic images are removed by this study's own solution of Komsa and Pasquarello's model, with the layers' calculated optical permittivities. That leaves a lone hole at its nearest interface, with the thick layer on each side going on for ever, and with any layer of under 8.5 Å between them as it is. No layer has free carriers. Each binding energy is calculated as a difference from the same line in a gas, and put on an absolute scale by the measured O 1s at 539.9 eV in H₂O (as given in Huang, J. Chem. Theory Comput., 20, 7990, 2024). A shift uses no measured value. The valence edge of β-Ga₂O₃ is its bulk's, at the layer's middle in the clean stack, in each functional's own bands, and a crystal's includes spin–orbit coupling. Its distance from this cell's last filled level is our DFT code's, with r²SCAN's for PBEsol. A measurement from the Fermi level is higher by that level's height over the edge. Against measurements, this study's HSE06 values (r²SCAN's at metals) were off on average by 0.32 eV (28.4%) in 55 shifts of atoms at interfaces or defects (with the right sign in 50 of the 51 of 0.3 eV or more), 0.33 eV (12.1%) in 16 shifts between layers (with the right sign in 16 of the 16 of 0.3 eV or more) and 0.42 eV (42% of a typical shift of 1 eV) in 38 lines counted from another element's or from a metal's Fermi level. Our marks are 25% with nine right signs in ten for each of the first two groups, and 0.5 eV for the third. By those, the first misses. Without GeO₂'s values, whose miss led us to change Ge's PAW file, the first group was 0.29 eV (26.6%) off, and the first misses. 49 more measured values have no calculated one. A measured peak's assignment to a bonding is itself often inferred, and some were measured on another shell, as Ga's and Ge's 3d. Of the shifts in the first two groups, O's 12 were 0.50 eV (32.1%) off. As a test of the frozen core, HSE06's shifts between gas molecules were set against all-electron ΔSCF in PySCF: O 1s was, on average over 15 shifts, 0.02 eV (1%) off. Each value is one atom's, in one small model, and atoms of one bonding differ by a few tenths of an eV in a glass. The core is frozen but for the hole."], "members": [{"member": "O138 in a stack of amorphous SiO₂ on β-Ga₂O₃(010), 1.1 Å into the amorphous SiO₂ from interface 2", "HSE06": 0.07, "r²SCAN": 0.08, "PBEsol": 0.05}, {"member": "O140 in a stack of amorphous SiO₂ on β-Ga₂O₃(010), 1.0 Å into the β-Ga₂O₃ from interface 2", "HSE06": -0.87, "r²SCAN": -0.83, "PBEsol": -0.83}, {"member": "O153 in a stack of amorphous SiO₂ on β-Ga₂O₃(001), 0.5 Å into the amorphous SiO₂ from interface 1", "HSE06": -0.38, "r²SCAN": -0.36, "PBEsol": -0.36}, {"member": "O244 in a stack of amorphous SiO₂ on β-Ga₂O₃(-201), 1.5 Å into the amorphous SiO₂ from interface 2", "note": "In HSE06 the clean stack has filled states on O up to 0.4 eV over the crystal's valence edge, which can take a hole from a defect.", "HSE06": -0.04, "r²SCAN": -0.04, "PBEsol": -0.04}], "agreement": {"margin": 0.1, "all methods": {"on_each_member's_sign": {"agree": 2, "disagree": 0, "too_close_to_tell": 2}, "on_each_pair's_order": {"agree": 5, "disagree": 0, "too_close_to_tell": 1}}, "r²SCAN against HSE06": {"on_each_member's_sign": {"agree": 2, "disagree": 0, "too_close_to_tell": 2}, "on_each_pair's_order": {"agree": 6, "disagree": 0}, "mean_difference": 0.0175, "mean_absolute_difference_as_percent_of_the_mean_size": 5.1, "mean_absolute_difference_in_changes_between_members_as_percent_of_their_mean_size": 4.1}, "PBEsol against HSE06": {"on_each_member's_sign": {"agree": 2, "disagree": 0, "too_close_to_tell": 2}, "on_each_pair's_order": {"agree": 5, "disagree": 0, "too_close_to_tell": 1}, "mean_difference": 0.01, "mean_absolute_difference_as_percent_of_the_mean_size": 5.9, "mean_absolute_difference_in_changes_between_members_as_percent_of_their_mean_size": 6.3}}}]}